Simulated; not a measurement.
{"material": "amorphous SiO₂/largely crystalline HfO₂ with an oxide layer of 50% C and 50% Gd", "family": "dipole layers between amorphous silica and largely crystalline hafnia", "design": {"dopant": "Gd", "codopant": "C", "share": 50}, "added_cations_1e14_per_cm2": {"C": 3.63, "Gd": 3.63}, "method": "Learned potentials made this structure. NEP89 quenched the two films, and PET-MAD relaxed them, and then, with every mass set to 25 u, melted the middle of the stack at 5000 K, held it at 3200 K for 4.5 ps, cooled it to 1400 K in 9 ps and then to 100 K, and relaxed it. r²SCAN in VASP at 420 eV (PAW, Γ point, dipole correction) then relaxed it for up to 12 steps, towards 0.12 eV/Å. Atoms tagged 0 stayed where the potentials put them, and those tagged 2 moved as one body. A threshold shift is the vacuum step of a blank, which is the same stack with a layer of HfO₂, less this stack's. The learned potential is poor for open 4f shells, so it melted Y in place of Gd, and only the DFT relaxation tells the two apart. There Gd is trivalent, with its 4f electrons held in the core, so their levels are left out of the gap. In trials with C alone, no chain of bonds joined the silica to the hafnia in 12 of 16 cells. The shift of such a cell is that of two separate faces with the oxide between them, and not of a bonded gate stack. About half of the carbon was free CO₂. Our DFT code has no PAW file of Eu, Gd or Yb with 4f in the core, so VASP calculated these cells. The undoped ones are our DFT code's.", "check_against_measurements": "This method missed its check: for six elements, differences between mean shifts were 0.32 V off, where 0.25 was allowed and predicting no change gives 0.44. That supports a large change's direction, and not its size. The other quantities are unchecked. No measured shift was compared for C. Measured with Gd alone, in other stacks: about −0.35 V from a cap of unknown dose, though +0.11 V without the gate's silicon overlayer (Caraveo-Frescas et al., Applied Physics Letters, 2012).", "limits": "There is no silicon channel, gate metal or fixed charge, and the layer was put at the interface by hand. The potentials have no explicit long-range electrostatics. PET-MAD's energies favour large dipoles more than r²SCAN's do, so it probably exaggerates differences between layers. The slab's free faces can set its gap. The melt's height is fixed by an assumed volume for each oxide, which the added thickness mostly repeats.", "note": "This is one small glass. Its step scatters from glass to glass by 0.6 to 1.2 V, depending on the layer, so only the mean of many is a prediction. A state's shares are of its weight inside VASP's PAW spheres, and another division would give other shares.", "zero_of_the_shifts": "The blank only adds HfO₂ to HfO₂, which should shift nothing, yet its vacuum step lies 0.26 ± 0.05 V from that of the stack with no layer, for an unknown cause. So the zero of these shifts is unsure by about that much, and those from the blank were mostly more negative than the measured ones.", "threshold_shift_of_all_cells_V": {"mean": -0.53, "standard_error": 0.09, "cells": 125, "mean_from_the_stack_with_no_layer": -0.276}, "r2SCAN": {"vacuum_step_hafnia_less_silica_eV": 0.036, "slab_gap_eV": 3.937, "highest_filled_state_shares": {"O": 0.94, "Si": 0.0, "Hf": 0.05, "Gd": 0.01, "C": 0.0}, "lowest_empty_state_shares": {"O": 0.53, "Si": 0.47, "Hf": 0.0, "Gd": 0.0, "C": 0.0}, "threshold_shift_V": -1.644, "largest_force_left_eV_per_angstrom": 0.536, "dopants": {"C": {"effective_coordination_number": 2.22, "oxygen_bond_angstrom": 1.197, "share_of_its_oxygens_on_Si": 0.11, "share_of_its_oxygens_on_Hf": 0.11}, "Gd": {"effective_coordination_number": 6.07, "oxygen_bond_angstrom": 2.301, "share_of_its_oxygens_on_Si": 0.0, "share_of_its_oxygens_on_Hf": 0.9}}, "Si_O_Si_bridges": 47, "oxygens_on_one_Si": 2, "O_O_bonds": 0}, "structure_from_the_learned_potentials": {"cell_angstrom": [10.5, 10.5, 30.0], "elements": "O O O Si O Si O Si O O O Si Si O Si O Si O O Si O O O Si Si O O O Si Si O Si O Si O Si O Si O Si O O Si O Si O O O O Si O O O O O O O O O O Si O Si O Si O O O O O Si O Hf Hf O Hf O O O O O O Hf O Hf Hf O Hf O Hf O O O O O Hf Hf Hf O O Hf O Hf O O O O Hf Hf O O O Hf O O O Hf O O Hf O O O Hf O O O O O O Hf O Hf O O O Hf O O Hf O O Hf O O O O O Gd O O O C Gd O O C C O C Gd O O O Gd O", "tags": "1110100110100011111010010000001110010101011001001011010100111100100011102221121221221211112211121112121211212121221211222122212121112122121212211111111111111111111111", "positions_angstrom": [[2.579, 5.766, 10.009], [4.184, 1.84, 12.055], [4.488, 0.324, 9.909], [3.048, 6.274, 8.572], [5.174, 6.189, 10.411], [3.704, 4.766, 6.106], [3.866, 1.414, 7.617], [4.519, 0.321, 11.532], [0.709, 8.96, 12.176], [5.513, 8.206, 5.492], [6.677, 5.028, 12.331], [8.765, 9.824, 6.424], [5.03, 0.634, 8.434], [2.208, 0.648, 5.668], [2.256, 8.858, 11.555], [5.959, 10.127, 11.921], [5.627, 7.252, 9.177], [8.393, 8.801, 11.794], [8.603, 1.546, 9.895], [8.962, 6.721, 6.616], [5.252, 5.915, 14.474], [8.94, 5.704, 7.895], [10.147, 10.12, 5.58], [3.687, 6.071, 11.161], [7.987, 1.631, 8.411], [7.657, 6.452, 5.645], [0.04, 3.918, 9.052], [5.44, 9.821, 7.542], [5.764, 9.775, 5.935], [8.961, 4.293, 8.692], [3.296, 9.952, 12.174], [6.771, 8.724, 11.605], [1.026, 1.332, 9.334], [3.611, 1.467, 6.016], [2.461, 5.691, 5.503], [6.415, 6.189, 13.424], [8.666, 0.412, 7.614], [9.094, 1.931, 11.386], [1.766, 6.825, 7.75], [0.951, 10.206, 9.226], [6.324, 6.992, 7.689], [7.918, 4.43, 9.962], [3.957, 3.254, 11.241], [6.371, 1.542, 8.484], [6.106, 6.777, 6.084], [9.5, 0.565, 12.175], [8.414, 3.063, 7.762], [5.112, 5.533, 5.68], [2.09, 9.328, 10.009], [1.471, 6.856, 6.141], [6.478, 8.341, 10.027], [10.074, 9.698, 9.94], [4.819, 0.511, 5.34], [3.745, 4.693, 12.038], [8.879, 8.308, 7.02], [5.485, 3.415, 10.604], [3.632, 4.993, 7.727], [3.628, 3.132, 5.694], [3.033, 7.427, 11.829], [0.001, 2.769, 11.318], [9.793, 9.586, 11.535], [6.222, 7.608, 12.636], [1.202, 9.896, 6.086], [1.726, 8.403, 5.607], [6.945, 3.929, 11.192], [1.096, 9.805, 7.691], [4.09, 7.516, 8.77], [7.354, 10.024, 5.608], [7.837, 2.771, 11.975], [2.543, 3.107, 10.369], [0.952, 2.837, 9.98], [10.402, 6.494, 5.874], [4.202, 9.442, 24.226], [9.458, 9.437, 24.238], [5.348, 0.689, 24.66], [3.369, 9.373, 20.458], [1.79, 4.148, 21.035], [0.422, 2.437, 22.842], [4.329, 7.508, 20.258], [5.674, 5.941, 22.841], [5.344, 4.192, 24.656], [1.649, 1.74, 14.241], [4.198, 5.938, 24.226], [8.204, 2.437, 22.655], [4.045, 5.893, 16.107], [1.539, 0.689, 23.124], [6.992, 4.184, 21.012], [0.842, 0.684, 19.101], [4.372, 4.318, 20.636], [8.29, 6.0, 20.55], [0.425, 9.439, 22.843], [8.199, 5.941, 22.655], [1.84, 0.661, 20.917], [9.504, 4.345, 20.622], [2.033, 2.524, 19.104], [1.534, 7.688, 23.12], [5.823, 4.259, 19.186], [3.365, 2.455, 20.594], [4.289, 0.912, 16.821], [2.908, 0.694, 24.599], [0.55, 5.581, 16.734], [0.101, 7.683, 24.654], [3.127, 5.967, 20.565], [5.344, 7.689, 24.657], [2.14, 6.578, 16.176], [9.982, 2.178, 19.447], [8.162, 0.689, 24.617], [3.006, 2.441, 17.213], [4.199, 2.438, 24.228], [7.153, 9.414, 18.782], [2.947, 5.936, 22.637], [7.41, 0.725, 20.901], [1.535, 4.187, 23.121], [2.953, 9.45, 22.638], [7.099, 2.671, 18.886], [5.679, 9.442, 22.847], [8.296, 2.575, 20.5], [0.652, 5.311, 13.107], [2.904, 4.19, 24.594], [9.456, 2.435, 24.238], [0.419, 5.936, 22.838], [1.605, 0.824, 17.226], [8.159, 7.69, 24.612], [6.79, 4.19, 23.137], [0.101, 4.186, 24.656], [7.116, 5.847, 18.98], [2.952, 2.437, 22.638], [10.036, 5.849, 18.45], [2.905, 7.691, 24.589], [4.468, 2.697, 18.702], [8.2, 9.316, 20.455], [9.896, 9.834, 19.41], [9.453, 5.935, 24.237], [6.997, 7.692, 21.023], [8.158, 4.188, 24.611], [8.208, 9.447, 22.656], [0.572, 4.096, 19.354], [0.105, 0.686, 24.658], [1.882, 7.702, 21.032], [6.794, 0.69, 23.141], [2.013, 10.004, 14.731], [5.678, 2.439, 22.848], [6.789, 7.69, 23.138], [1.915, 5.798, 19.01], [4.81, 5.513, 17.95], [4.426, 0.74, 20.592], [2.012, 9.348, 18.92], [4.501, 9.496, 18.741], [5.793, 7.648, 18.442], [7.732, 7.149, 16.196], [3.462, 3.943, 16.074], [9.516, 5.954, 15.538], [1.824, 0.629, 14.48], [3.217, 9.533, 16.967], [0.894, 3.769, 17.263], [10.391, 8.431, 16.88], [8.336, 6.48, 15.37], [0.084, 5.753, 12.199], [8.935, 10.002, 16.002], [9.632, 9.208, 16.446], [0.537, 7.738, 19.297], [4.554, 7.838, 16.623], [9.458, 7.605, 20.649], [7.909, 6.233, 14.14], [5.766, 0.754, 18.714], [10.033, 6.202, 11.283]]}, "structure_after_r2SCAN": {"cell_angstrom": [10.5, 10.5, 30.0], "elements": "O O O Si O Si O Si O O O Si Si O Si O Si O O Si O O O Si Si O O O Si Si O Si O Si O Si O Si O Si O O Si O Si O O O O Si O O O O O O O O O O Si O Si O Si O O O O O Si O Hf Hf O Hf O O O O O O Hf O Hf Hf O Hf O Hf O O O O O Hf Hf Hf O O Hf O Hf O O O O Hf Hf O O O Hf O O O Hf O O Hf O O O Hf O O O O O O Hf O Hf O O O Hf O O Hf O O Hf O O O O O Gd O O O C Gd O O C C O C Gd O O O Gd O", "tags": "1110100110100011111010010000001110010101011001001011010100111100100011102221121221221211112211121112121211212121221211222122212121112122121212211111111111111111111111", "positions_angstrom": [[2.601, 5.779, 10.017], [4.235, 1.866, 12.048], [4.495, 0.337, 9.908], [3.048, 6.274, 8.572], [5.198, 6.22, 10.419], [3.704, 4.766, 6.106], [3.866, 1.414, 7.617], [4.569, 0.349, 11.532], [0.759, 9.003, 12.186], [5.513, 8.206, 5.492], [6.837, 5.12, 12.333], [8.765, 9.824, 6.424], [5.03, 0.634, 8.434], [2.208, 0.648, 5.668], [2.3, 8.888, 11.564], [6.027, 10.181, 11.89], [5.633, 7.274, 9.178], [8.459, 8.808, 11.718], [8.608, 1.566, 9.896], [8.962, 6.721, 6.616], [5.563, 6.032, 14.514], [8.94, 5.704, 7.895], [10.147, 10.12, 5.58], [3.712, 6.096, 11.168], [7.987, 1.631, 8.411], [7.657, 6.452, 5.645], [0.04, 3.918, 9.052], [5.44, 9.821, 7.542], [5.764, 9.775, 5.935], [8.961, 4.293, 8.692], [3.363, 9.962, 12.177], [6.837, 8.778, 11.564], [1.09, 1.366, 9.304], [3.611, 1.467, 6.016], [2.461, 5.691, 5.503], [6.661, 6.302, 13.427], [8.666, 0.412, 7.614], [9.118, 1.941, 11.389], [1.766, 6.825, 7.75], [1.007, 10.239, 9.223], [6.324, 6.992, 7.689], [7.959, 4.452, 9.975], [3.998, 3.288, 11.261], [6.371, 1.542, 8.484], [6.106, 6.777, 6.084], [9.504, 0.578, 12.182], [8.414, 3.063, 7.762], [5.112, 5.533, 5.68], [2.139, 9.362, 10.014], [1.471, 6.856, 6.141], [6.485, 8.383, 9.996], [10.134, 9.752, 9.946], [4.819, 0.511, 5.34], [3.758, 4.724, 12.055], [8.879, 8.308, 7.02], [5.537, 3.483, 10.656], [3.632, 4.993, 7.727], [3.628, 3.132, 5.694], [3.052, 7.446, 11.831], [0.041, 2.75, 11.314], [9.848, 9.62, 11.536], [6.326, 7.674, 12.608], [1.202, 9.896, 6.086], [1.726, 8.403, 5.607], [7.011, 3.976, 11.231], [1.096, 9.805, 7.691], [4.09, 7.516, 8.77], [7.354, 10.024, 5.608], [7.879, 2.793, 11.994], [2.576, 3.134, 10.391], [0.985, 2.859, 9.978], [10.402, 6.494, 5.874], [5.443, 9.653, 24.076], [10.7, 9.648, 24.088], [6.59, 0.9, 24.51], [4.562, 9.553, 20.306], [2.99, 4.326, 20.896], [1.664, 2.648, 22.691], [5.513, 7.71, 20.116], [6.915, 6.152, 22.691], [6.586, 4.402, 24.505], [1.695, 1.535, 14.157], [5.439, 6.149, 24.075], [9.446, 2.648, 22.505], [4.632, 6.032, 16.29], [2.781, 0.9, 22.973], [8.186, 4.402, 20.882], [2.013, 0.909, 18.999], [5.556, 4.495, 20.548], [9.454, 6.221, 20.39], [1.667, 9.649, 22.692], [9.441, 6.151, 22.504], [3.023, 0.911, 20.778], [10.677, 4.58, 20.45], [3.203, 2.767, 18.925], [2.776, 7.898, 22.969], [6.981, 4.442, 19.094], [4.52, 2.659, 20.452], [5.525, 1.11, 16.642], [4.15, 0.904, 24.448], [1.087, 5.609, 16.455], [1.343, 7.894, 24.503], [4.329, 6.151, 20.433], [6.586, 7.9, 24.506], [2.689, 6.661, 16.192], [11.182, 2.374, 19.402], [9.404, 0.9, 24.466], [4.234, 2.536, 17.119], [5.44, 2.649, 24.078], [8.382, 9.539, 18.637], [4.189, 6.146, 22.486], [8.604, 0.926, 20.724], [2.777, 4.398, 22.97], [4.195, 9.66, 22.488], [8.311, 2.919, 18.766], [6.921, 9.653, 22.696], [9.498, 2.804, 20.375], [1.331, 4.813, 14.081], [4.146, 4.401, 24.444], [10.698, 2.645, 24.087], [1.661, 6.147, 22.687], [2.769, 1.069, 17.086], [9.401, 7.9, 24.461], [8.031, 4.4, 22.987], [1.343, 4.397, 24.505], [8.231, 6.022, 18.837], [4.193, 2.647, 22.487], [11.066, 6.037, 18.286], [4.147, 7.902, 24.438], [5.667, 2.858, 18.61], [9.425, 9.501, 20.31], [11.09, 10.072, 19.283], [10.695, 6.146, 24.086], [8.224, 7.893, 20.894], [9.4, 4.399, 24.461], [9.45, 9.657, 22.505], [1.731, 4.325, 19.187], [1.347, 0.897, 24.508], [3.086, 7.906, 20.859], [8.035, 0.901, 22.99], [2.43, 9.926, 14.866], [6.92, 2.65, 22.697], [8.03, 7.901, 22.988], [3.07, 5.951, 18.921], [5.786, 5.64, 17.943], [5.584, 0.923, 20.453], [3.193, 9.606, 18.777], [5.681, 9.695, 18.573], [6.91, 7.799, 18.214], [8.16, 7.39, 16.104], [4.334, 4.07, 16.004], [9.846, 6.065, 15.442], [2.071, 0.5, 14.535], [4.327, 9.8, 16.812], [1.647, 3.939, 17.151], [10.901, 8.621, 16.822], [8.708, 6.652, 15.275], [0.718, 5.222, 13.164], [9.571, 10.358, 16.004], [10.2, 9.49, 16.454], [1.753, 7.894, 19.016], [5.316, 7.899, 16.584], [10.66, 7.793, 20.41], [8.192, 6.421, 14.063], [7.03, 0.925, 18.651], [10.636, 5.629, 12.247]]}, "run_times": ["melt and quench of 2 cells with the learned potential PET-MAD, 64 runs (166 atoms): 3,452 to 7,091 s each on 4 vCPUs (AMD EPYC).", "r²SCAN relaxation in VASP, 126 runs (166 atoms): 1,033 to 8,499 s each on 16 vCPUs (AMD EPYC, Intel Xeon).", "HSE06 single point in VASP, 4 runs (166 atoms): 1,476 to 3,916 s each on 16 vCPUs (AMD EPYC)."]}